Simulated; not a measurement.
{"formula": "Al2Se3", "space_group": "Cc", "property": "point defect", "of": {"defect": "Ti on Al's site", "site": ["Al", "4a", 0.0314, 0.2525, 0.5026]}, "method": {"name": "DD-RSH-CAM supercell at one k-point, with the atoms held where r²SCAN+rVV10 left them after a search in PBEsol, and corrected for its size", "program": "Our DFT code for the hybrid's energies, with VASP 6.6.1 for the search and the defect's orbitals, our DFT code for the band gap and the permittivities, and pydefect 0.10.1 for the correction", "known_error": "Only four levels of V to Ni in semiconductors were checked, which were 0.5 eV from measured ones on average and up to 1.2. Those checks against measurement, and any on this hybrid's levels in the notes, took its energies from VASP, and weren't repeated with our DFT code's, which are used here."}, "notes": ["Charges from +1 to −3 were calculated, in a supercell of 50 atoms whose images lie 10.8 Å apart. There, at one mean-value k-point, away from Γ, VASP relaxed 27 defect structures with PBEsol, and then, with r²SCAN+rVV10, the best at each charge that the defect held. A relaxation stops, often at its first step in the second functional, once it is predicted to gain under 4 meV more in the first or 8 meV in the second, and that gain is counted. One that runs out of steps may have up to 50 meV left. The size correction (after Kumagai and Oba) uses a static permittivity of 7.6 to 8.9 by axis. Of two sites it is on the one that is lowest at a charge of +1, by 0.06 eV in PBEsol. Its other charges were started only there, and on another site its levels may differ.", "Where Ti has a partly filled d or f shell, its levels are less sure, since its structures and spins come from semilocal functionals, and a hybrid too can misplace such a shell.", "Each charge's spin was chosen at a k-point that splits degenerate levels, and in PBEsol unless another came close there, so a higher one may be the true one. Only the nearest neighbours are listed, so longer bonds may be left out.", "The remaining notes are on the crystal's structure and ground state.", "A crystal with this formula and space group has been made, but this one began from another, predicted structure, and needn't have the same arrangement of atoms.", "The gap in r²SCAN+rVV10 is typically 20 to 30% too narrow, by our tests."], "caution": "The crystal's structure or ground state is in some doubt; see the notes after the results.", "structure": {"cell": {"a": 6.68, "b": 11.725, "c": 6.656, "beta": 108.64}, "sites": [["Al", "4a", 0, 0.0847, 0], ["Al", "4a", 0.0314, 0.2525, 0.5026], ["Se", "4a", 0.1352, 0.4152, 0.3644], ["Se", "4a", 0.1457, 0.2542, 0.8877], ["Se", "4a", 0.1586, 0.0792, 0.3837]], "relaxed_in": "r²SCAN+rVV10", "starting_structure": "a calculated one from the Alexandria database"}, "values": {"host_band_gap_eV": 3.47, "stable_charges": [1, 0, -1], "transition_levels": [{"charges": "+1/0", "above_valence_band_eV": 0.6, "below_conduction_band_eV": 2.86}, {"charges": "0/-1", "above_valence_band_eV": 2.17, "below_conduction_band_eV": 1.29}]}, "ground_state": {"method": "r²SCAN+rVV10", "program": "our DFT code", "energy_above_hull_meV_per_atom": 5, "magnetic_order": "none"}, "notes_on_the_results": {"notes": ["VASP then ran DD-RSH-CAM on five of the defect's structures and on the perfect cell, with the atoms held. Those are the states that were stable in r²SCAN or might become so, with any other spin that lay lowest in PBEsol but that neither of the two could hold, and the hybrid hasn't tested any other charge. The valence-band top is the perfect cell's highest level, moved by r²SCAN's step from its k-point to the true top, and the gap of 3.5 eV is DD-RSH-CAM's by our DFT code. DD-RSH-CAM's share of exact exchange falls from 100% at short range to 18% at long range, which is the inverse of the crystal's electronic permittivity, and is half way between at 0.4 Å. Our DFT code then ran each of VASP's DD-RSH-CAM supercells again, with its own PAW files, starting from VASP's spins, and sought no other spin. The hybrid's energies and forces, the potentials for its size corrections and the perfect cell's levels are all our DFT code's. VASP's runs give only the shapes and heights of the defect's orbitals, which decide whether a state counts, and the atoms' shares of the spin.", "As the Fermi level rises through the gap, the defect's charge goes from +1 to 0, then −1. (+1/0) lies 0.60 eV above the valence-band top and 2.86 eV below the conduction-band bottom. (0/−1) lies 2.17 eV above the valence-band top and 1.29 eV below the conduction-band bottom.", "Counting from the valence-band top, the study from r²SCAN+rVV10's energies, in HSE06's gap of 3.0 eV, has (+1/0) at 1.08 eV; (0/−1) at 2.17 eV. That puts (+1/0) 1.89 eV and (0/−1) 0.80 eV below HSE06's conduction-band bottom.", "At a charge of +1, it has 4 Se at 2.33 to 2.45 Å, where Al had 4 Se at 2.32 to 2.44 Å. At a charge of 0, with one unpaired electron and 93% of the atoms' spin on one Ti, it has 4 Se at 2.40 to 2.52 Å, where Al had 4 Se at 2.32 to 2.44 Å. At a charge of −1, with two unpaired electrons and 95% of the atoms' spin on one Ti, it has 4 Se at 2.48 to 2.59 Å, where Al had 4 Se at 2.32 to 2.44 Å.", "The remaining notes are on the crystal's structure and ground state.", "The crystal lies 5 meV per atom above another structure of this formula, one built by analogy with a form of GaCrSe₃, in space group Pnma."]}, "run_times": {"this_property": ["Our DFT code, r²SCAN DFPT permittivity and Born charges with their ground state (10 atoms, 4×4×4 k-mesh, further k-points of its own for the field's response): 52 s on 16 vCPUs (Intel Xeon).", "Our DFT code, RPA@r²SCAN dielectric matrix at one q-point with its ground state (10 atoms, 3 k-points, 1,030 empty bands, 150 eV screening cutoff): 31 s on 16 vCPUs (Intel Xeon).", "Our DFT code, DD-RSH-CAM single point (10 atoms, 36 k-points): 65 s on 16 vCPUs (Intel Xeon).", "Our DFT code, r²SCAN single point, 2 runs (10 atoms): 12 s (36 k-points) and 28 s (180 k-points) on 4 vCPUs (AMD EPYC).", "Our DFT code, r²SCAN single point with band energies (10 atoms, 36 k-points, bands at 97 k-points): 10 s on 16 vCPUs (AMD EPYC).", "Our DFT code, r²SCAN single point with band energies, 2 runs (10 atoms): 12 s (36 k-points, bands at 11 k-points) and 21 s (80 k-points, bands at 4 k-points) on 4 vCPUs.", "Our DFT code, HSE06 single point (10 atoms, 36 k-points): 47 s on 16 vCPUs (Intel Xeon).", "Our DFT code, r²SCAN DFPT Γ-point phonons, permittivity and Born charges with their ground state (10 atoms, 4×4×4 k-mesh, further k-points of its own for the field's response): 72 s on 16 vCPUs (Intel Xeon).", "pydefect, finite-size charge corrections, 37 runs: 2 to 4 s each on 4 vCPUs, summing to 90 s.", "Our DFT code, DD-RSH-CAM single point of a supercell, 6 runs (50 atoms, 1 k-point): from 4.0 min to 18 min (spin-polarised) on 4 vCPUs (Intel Xeon), summing to 50 min.", "Its runs, timed or not, include those on the perfect crystal, and the semilocal search for the defect's structures."]}}